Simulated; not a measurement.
{"material": "amorphous SiO₂/largely crystalline HfO₂ with an oxide layer of 50% P and 50% Y", "family": "dipole layers between amorphous silica and largely crystalline hafnia", "design": {"dopant": "P", "codopant": "Y", "share": 50}, "added_cations_1e14_per_cm2": {"P": 3.63, "Y": 3.63}, "method": "Learned potentials made this structure. NEP89 quenched the two films, and PET-MAD relaxed them, and then, with every mass set to 25 u, melted the middle of the stack at 5000 K, held it at 3200 K for 4.5 ps, cooled it to 1400 K in 9 ps and then to 100 K, and relaxed it. r²SCAN at 500 eV (PAW, Γ point, dipole correction) then relaxed it for up to 12 steps, towards 0.12 eV/Å. Atoms tagged 0 stayed where the potentials put them, and those tagged 2 moved as one body. A threshold shift is the vacuum step of a blank, which is the same stack with a layer of HfO₂, less this stack's. In trials with P alone, no chain of bonds joined the silica to the hafnia in 3 of 16 cells. The shift of such a cell is that of two separate faces with the oxide between them, and not of a bonded gate stack.", "check_against_measurements": "This method missed its check: for six elements, differences between mean shifts were 0.32 V off, where 0.25 was allowed and predicting no change gives 0.44. That supports a large change's direction, and not its size. The other quantities are unchecked. No measured shift was compared for P. Measured with Y alone, in other stacks: −0.14 V for 0.1 nm of its oxide, and −0.22 V for 0.7 nm (Zheng et al., IEEE Transactions on Electron Devices, 2022).", "limits": "There is no silicon channel, gate metal or fixed charge, and the layer was put at the interface by hand. The potentials have no explicit long-range electrostatics. PET-MAD's energies favour large dipoles more than r²SCAN's do, so it probably exaggerates differences between layers. The slab's free faces can set its gap.", "note": "This is one small glass. Its step scatters by about 0.8 V from glass to glass, so only the mean of many is a prediction. A state's shares are as the DFT code divides it among the atoms, and another division would give other shares.", "caution": "Some of these results are doubtful; see the notes after them.", "zero_of_the_shifts": "The blank only adds HfO₂ to HfO₂, which should shift nothing, yet its vacuum step lies 0.26 ± 0.05 V from that of the stack with no layer, for an unknown cause. So the zero of these shifts is unsure by about that much, and those from the blank were mostly more negative than the measured ones.", "threshold_shift_of_all_cells_V": {"mean": -0.352, "standard_error": 0.103, "cells": 126, "mean_from_the_stack_with_no_layer": -0.091}, "r2SCAN": {"vacuum_step_hafnia_less_silica_eV": -1.124, "slab_gap_eV": 4.395, "highest_filled_state_shares": {"Si": 0.0, "O": 0.95, "Hf": 0.05, "P": 0.0, "Y": 0.0}, "lowest_empty_state_shares": {"Si": 0.0, "O": 0.38, "Hf": 0.62, "P": 0.0, "Y": 0.0}, "threshold_shift_V": -0.728, "largest_force_left_eV_per_angstrom": 0.119, "dopants": {"P": {"effective_coordination_number": 3.93, "oxygen_bond_angstrom": 1.536, "share_of_its_oxygens_on_Si": 0.19, "share_of_its_oxygens_on_Hf": 0.62}, "Y": {"effective_coordination_number": 5.79, "oxygen_bond_angstrom": 2.292, "share_of_its_oxygens_on_Si": 0.38, "share_of_its_oxygens_on_Hf": 0.54}}, "Si_O_Si_bridges": 44, "oxygens_on_one_Si": 9, "O_O_bonds": 0}, "structure_from_the_learned_potentials": {"cell_angstrom": [10.5, 10.5, 30.0], "elements": "Si Si Si O O O O O Si O O O O O O O O O Si O Si O O O Si O O O O O Si O Si O O Si Si O Si Si Si O O O Si O O O Si O O Si O Si Si O O O O O O O O Si O O O Si Si O Si Si Hf O O Hf Hf O Hf O O O O O O Hf O Hf O Hf Hf O O Hf Hf O O O O Hf O O Hf O O O O Hf Hf Hf O Hf O O O O O Hf O O O O O Hf O Hf Hf O Hf O O O Hf O Hf O O O O O Hf O O O P O Y Y O O O Y O P O O O O Y P O O O O O O O P", "tags": "101000110010010110110100101010110101100011110110011011010001100101011000122122212221121222221212122211121121112211112121112121221111222221211121111111111111111111111111", "positions_angstrom": [[5.81, 8.064, 11.482], [5.356, 6.507, 6.027], [4.627, 0.958, 9.687], [4.18, 5.397, 5.866], [1.628, 4.806, 5.794], [1.114, 8.47, 7.961], [4.16, 2.254, 10.533], [4.732, 4.156, 12.274], [8.049, 5.33, 6.239], [6.78, 2.412, 8.692], [9.972, 3.251, 10.422], [6.089, 2.103, 6.175], [2.906, 4.525, 8.09], [2.613, 2.59, 12.564], [0.042, 10.028, 6.162], [7.56, 2.779, 11.196], [7.113, 5.119, 11.366], [6.75, 5.894, 5.434], [3.365, 5.497, 9.315], [7.235, 8.533, 12.044], [1.043, 8.726, 6.369], [5.606, 8.098, 9.877], [2.514, 9.02, 5.81], [9.442, 9.755, 8.495], [10.346, 1.855, 9.708], [4.476, 9.098, 7.713], [4.816, 9.213, 12.188], [7.927, 3.803, 6.747], [2.453, 10.479, 12.441], [8.487, 1.21, 6.944], [8.503, 4.153, 10.97], [3.662, 10.195, 10.112], [0.017, 8.71, 9.119], [9.252, 4.802, 12.34], [3.513, 2.834, 6.153], [1.63, 1.361, 12.148], [9.854, 0.454, 14.078], [0.571, 7.324, 5.708], [4.574, 1.642, 6.526], [4.758, 7.742, 8.547], [4.204, 2.648, 12.123], [1.095, 1.34, 10.633], [6.169, 0.608, 10.277], [5.101, 1.636, 12.951], [0.358, 5.767, 6.147], [8.875, 1.085, 9.856], [0.309, 9.188, 10.638], [5.62, 6.753, 7.61], [9.351, 6.058, 8.673], [2.507, 5.517, 10.733], [8.684, 5.005, 9.612], [4.083, 9.208, 6.132], [4.867, 5.144, 9.836], [2.267, 6.536, 11.966], [9.804, 0.37, 7.366], [9.689, 7.358, 9.539], [4.896, 7.964, 5.408], [0.142, 5.61, 7.768], [4.504, 1.344, 8.131], [9.781, 1.246, 15.438], [5.19, 6.664, 11.985], [0.369, 1.413, 8.071], [4.37, 0.25, 5.708], [5.544, 5.195, 11.34], [9.456, 5.36, 5.412], [2.646, 8.022, 11.498], [3.315, 7.041, 8.713], [3.321, 9.491, 11.534], [7.387, 1.69, 10.024], [8.207, 6.273, 7.559], [3.06, 4.377, 6.467], [7.349, 2.369, 7.156], [0.088, 8.009, 15.689], [9.896, 5.233, 24.536], [6.399, 8.04, 24.591], [7.631, 8.219, 18.217], [1.149, 9.191, 24.16], [9.898, 10.483, 24.537], [8.147, 3.941, 24.165], [9.113, 8.03, 16.837], [1.148, 7.722, 22.77], [1.146, 5.197, 22.578], [2.896, 5.234, 24.532], [4.88, 0.081, 17.398], [5.893, 8.718, 19.444], [2.898, 1.358, 23.062], [2.538, 3.74, 16.903], [8.15, 9.19, 24.165], [6.395, 2.791, 24.592], [6.397, 1.354, 23.067], [1.147, 3.942, 24.16], [8.145, 2.47, 22.778], [2.89, 1.288, 20.955], [2.898, 6.608, 23.062], [1.119, 5.28, 20.451], [4.656, 10.447, 22.579], [2.785, 6.379, 20.919], [2.899, 8.044, 24.587], [4.653, 5.198, 22.58], [4.648, 3.941, 24.162], [4.496, 2.338, 19.078], [3.343, 8.831, 20.401], [1.918, 8.281, 18.995], [8.148, 7.72, 22.776], [6.387, 6.495, 21.002], [8.613, 0.128, 13.081], [8.147, 5.194, 22.582], [2.67, 2.263, 18.248], [3.078, 5.494, 17.82], [8.027, 5.378, 20.413], [4.65, 7.722, 22.774], [9.895, 1.355, 23.065], [3.762, 6.102, 15.859], [9.927, 3.984, 19.73], [8.412, 9.64, 19.295], [9.881, 6.246, 20.941], [8.147, 10.445, 22.582], [2.998, 9.966, 16.477], [6.397, 5.232, 24.539], [9.954, 1.236, 21.032], [6.728, 3.834, 20.405], [2.598, 0.052, 18.592], [1.146, 10.447, 22.578], [8.165, 0.68, 20.363], [9.901, 8.043, 24.588], [4.685, 7.29, 20.082], [4.651, 9.191, 24.163], [1.145, 2.47, 22.771], [1.17, 0.379, 20.479], [7.811, 6.358, 18.751], [4.644, 5.304, 19.142], [1.351, 8.86, 17.072], [6.399, 6.605, 23.066], [4.648, 2.472, 22.772], [9.897, 6.606, 23.064], [6.398, 10.481, 24.541], [2.899, 10.484, 24.53], [6.34, 1.139, 20.912], [2.896, 2.794, 24.586], [2.837, 6.248, 13.5], [4.835, 3.768, 20.425], [0.539, 9.108, 20.07], [9.898, 2.793, 24.589], [3.679, 7.466, 18.206], [9.928, 2.839, 18.664], [0.471, 1.417, 13.287], [9.439, 8.593, 12.176], [0.792, 2.809, 15.455], [6.438, 8.763, 16.666], [9.587, 6.741, 13.99], [4.71, 9.82, 15.145], [4.616, 0.076, 19.975], [10.447, 9.39, 14.19], [10.223, 5.545, 13.236], [8.658, 2.018, 18.858], [0.698, 1.898, 18.937], [10.149, 3.391, 17.28], [2.432, 3.949, 19.535], [6.358, 0.074, 13.374], [5.803, 10.083, 16.233], [2.303, 1.243, 16.246], [0.456, 4.537, 14.062], [6.803, 0.504, 15.582], [1.359, 6.384, 15.63], [1.364, 6.296, 18.651], [0.632, 6.419, 12.224], [2.681, 8.314, 14.94], [2.724, 6.78, 14.987]]}, "structure_after_r2SCAN": {"cell_angstrom": [10.5, 10.5, 30.0], "elements": "Si Si Si O O O O O Si O O O O O O O O O Si O Si O O O Si O O O O O Si O Si O O Si Si O Si Si Si O O O Si O O O Si O O Si O Si Si O O O O O O O O Si O O O Si Si O Si Si Hf O O Hf Hf O Hf O O O O O O Hf O Hf O Hf Hf O O Hf Hf O O O O Hf O O Hf O O O O Hf Hf Hf O Hf O O O O O Hf O O O O O Hf O Hf Hf O Hf O O O Hf O Hf O O O O O Hf O O O P O Y Y O O O Y O P O O O O Y P O O O O O O O P", "tags": "101000110010010110110100101010110101100011110110011011010001100101011000122122212221121222221212122211121121112211112121112121221111222221211121111111111111111111111111", "positions_angstrom": [[5.817, 8.016, 11.454], [5.356, 6.507, 6.027], [4.62, 0.94, 9.679], [4.18, 5.397, 5.866], [1.628, 4.806, 5.794], [1.114, 8.47, 7.961], [4.143, 2.215, 10.543], [4.696, 4.137, 12.254], [8.049, 5.33, 6.239], [6.78, 2.412, 8.692], [9.973, 3.218, 10.424], [6.089, 2.103, 6.175], [2.906, 4.525, 8.09], [2.601, 2.529, 12.576], [0.042, 10.028, 6.162], [7.57, 2.716, 11.209], [7.088, 5.044, 11.297], [6.75, 5.894, 5.434], [3.367, 5.492, 9.285], [7.246, 8.487, 11.985], [1.043, 8.726, 6.369], [5.629, 8.072, 9.854], [2.514, 9.02, 5.81], [9.442, 9.755, 8.495], [10.356, 1.839, 9.687], [4.476, 9.098, 7.713], [4.818, 9.172, 12.111], [7.927, 3.803, 6.747], [2.474, 10.428, 12.373], [8.487, 1.21, 6.944], [8.492, 4.102, 10.945], [3.661, 10.163, 10.05], [0.017, 8.71, 9.119], [9.197, 4.756, 12.325], [3.513, 2.834, 6.153], [1.657, 1.301, 12.064], [9.916, 0.314, 13.983], [0.571, 7.324, 5.708], [4.574, 1.642, 6.526], [4.758, 7.742, 8.547], [4.194, 2.619, 12.131], [1.15, 1.336, 10.545], [6.168, 0.588, 10.269], [5.106, 1.628, 12.954], [0.358, 5.767, 6.147], [8.88, 1.072, 9.83], [0.342, 9.19, 10.619], [5.62, 6.753, 7.61], [9.351, 6.058, 8.673], [2.428, 5.452, 10.622], [8.722, 4.987, 9.611], [4.083, 9.208, 6.132], [4.853, 5.136, 9.823], [2.203, 6.498, 11.816], [9.804, 0.37, 7.366], [9.672, 7.367, 9.537], [4.896, 7.964, 5.408], [0.142, 5.61, 7.768], [4.504, 1.344, 8.131], [9.927, 1.077, 15.353], [5.22, 6.626, 11.979], [0.369, 1.413, 8.071], [4.37, 0.25, 5.708], [5.527, 5.157, 11.325], [9.456, 5.36, 5.412], [2.644, 7.973, 11.382], [3.315, 7.041, 8.713], [3.327, 9.436, 11.461], [7.392, 1.665, 10.008], [8.207, 6.273, 7.559], [3.06, 4.377, 6.467], [7.349, 2.369, 7.156], [0.215, 7.86, 15.498], [9.961, 5.115, 24.054], [6.464, 7.922, 24.109], [7.679, 8.081, 17.868], [1.215, 9.073, 23.678], [9.963, 10.365, 24.055], [8.212, 3.822, 23.683], [9.229, 7.981, 16.587], [1.213, 7.603, 22.288], [1.211, 5.079, 22.096], [2.962, 5.115, 24.05], [4.993, -0.147, 17.123], [5.946, 8.543, 19.051], [2.963, 1.24, 22.58], [2.636, 3.582, 16.493], [8.215, 9.072, 23.683], [6.46, 2.672, 24.11], [6.462, 1.236, 22.585], [1.212, 3.823, 23.678], [8.21, 2.352, 22.296], [2.945, 1.215, 20.48], [2.964, 6.489, 22.58], [1.153, 5.072, 19.998], [4.721, 10.328, 22.097], [2.771, 6.314, 20.417], [2.964, 7.925, 24.105], [4.718, 5.08, 22.098], [4.713, 3.823, 23.68], [4.618, 2.199, 18.622], [3.426, 8.694, 20.033], [1.974, 8.027, 18.748], [8.214, 7.602, 22.294], [6.473, 6.33, 20.537], [8.672, 0.009, 12.989], [8.212, 5.076, 22.1], [2.781, 2.116, 17.86], [3.13, 5.346, 17.402], [8.121, 5.227, 19.941], [4.716, 7.604, 22.292], [9.961, 1.237, 22.582], [3.984, 5.947, 15.497], [9.973, 3.828, 19.295], [8.423, 9.562, 18.904], [9.954, 6.118, 20.466], [8.212, 10.327, 22.1], [3.098, 9.802, 16.199], [6.462, 5.113, 24.057], [10.014, 1.144, 20.546], [6.853, 3.663, 19.929], [2.692, -0.033, 18.234], [1.211, 10.328, 22.096], [8.213, 0.652, 19.873], [9.966, 7.925, 24.106], [4.753, 7.12, 19.675], [4.717, 9.073, 23.68], [1.211, 2.352, 22.288], [1.224, 0.279, 19.988], [7.881, 6.198, 18.294], [4.695, 5.146, 18.75], [1.467, 8.715, 16.829], [6.464, 6.487, 22.584], [4.714, 2.354, 22.29], [9.962, 6.488, 22.581], [6.463, 10.363, 24.058], [2.964, 10.366, 24.048], [6.382, 1.059, 20.458], [2.961, 2.675, 24.104], [2.825, 6.101, 13.272], [4.969, 3.578, 19.989], [0.571, 9.011, 19.647], [9.963, 2.675, 24.107], [3.714, 7.321, 17.817], [9.984, 2.738, 18.163], [0.448, 1.328, 13.136], [9.445, 8.502, 12.086], [0.95, 2.667, 15.134], [6.506, 8.528, 16.284], [9.66, 6.612, 13.97], [4.824, 9.703, 14.84], [4.686, -0.077, 19.574], [10.547, 9.262, 14.023], [10.255, 5.468, 13.13], [8.712, 1.918, 18.319], [0.741, 1.783, 18.412], [10.208, 3.4, 16.835], [2.506, 3.79, 19.114], [6.422, 0.06, 13.183], [5.901, 9.887, 15.944], [2.441, 1.074, 15.881], [0.595, 4.462, 13.831], [6.926, 0.335, 15.38], [1.58, 6.227, 15.524], [1.385, 6.098, 18.238], [0.566, 6.41, 12.081], [2.808, 8.165, 14.67], [2.872, 6.639, 14.747]]}, "notes_on_the_results": {"known_limit": "The melt's height was fixed by an assumed volume for each oxide, mostly near its crystal's, so the added thickness largely repeats that input, and says little about which volumes suit a glass. Also, the blank's own HfO₂ opens about two Si–O–Si bridges a cell, and leaves about four more oxygens on one Si, so a gain in bridges against the blank needn't mean that a layer makes any. "}, "run_times": ["melt and quench of 2 cells with the learned potential PET-MAD, 64 runs (168 atoms): 2,067 to 4,628 s each on 4 vCPUs (AMD EPYC, Intel Xeon).", "r²SCAN relaxation, 128 runs (168 atoms): 126 to 1,154 s each on 16 vCPUs (AMD EPYC, Intel Xeon).", "HSE06 single point, 4 runs (168 atoms): 426 to 1,003 s each on 16 vCPUs (AMD EPYC, Intel Xeon)."]}